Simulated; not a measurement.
{"formula": "InGa3P4", "space_group": "P-43m", "property": "second-order optical susceptibility", "method": {"name": "r²SCAN perturbation theory to third order, for the electrons at low frequency with the ions held", "program": "The DFT code, with our own scripts for the figures over directions", "known_error": "In our tests on 17 crystals with gaps over 1.5 eV in r²SCAN, a main entry was typically 15% from the one measured with infrared light and at worst 3 times it, in NaNO₂, and small entries were far rougher."}, "notes": ["The response has local fields but no excitons, and keeps r²SCAN's own gap, which is about 1.6 eV on its k-mesh, though a mesh can miss the band edges.", "d is half of χ⁽²⁾, in Voigt's notation with x, y and z along a, b and c. Symmetry, and Kleinman's at low frequency, gives the entries that aren't listed, and all change sign in the inverted crystal.", "A powder's d is Kurtz and Perry's root mean square over orientations, which ignores phase matching. The largest d is a size, without its sign.", "A direction in square brackets is a lattice vector's.", "The remaining notes are on the crystal's structure and ground state.", "The gap in r²SCAN is typically 20 to 30% too narrow, by our tests."], "values": {"powder_d_pm_per_V": 41.8, "largest_d_with_pump_and_harmonic_polarised_alike_pm_per_V": 57.1, "light_polarised_for_that_d": "along [111]", "d_pm_per_V": {"d14": 49.4}, "refractive_index": 3.087, "miller_ratio_pm_per_V": 0.067}, "structure": {"cell": {"a": 5.566}, "sites": [["In", "1a", 0, 0, 0], ["Ga", "3c", 0, 0.5, 0.5], ["P", "4e", 0.2602, 0.2602, 0.2602]], "relaxed_in": "r²SCAN", "starting_structure": "an ordered model of a disordered alloy, made by putting other elements into a structure from the Materials Project or the Crystallography Open Database and relaxing it with the learned potential PET-OMat"}, "ground_state": {"method": "r²SCAN", "program": "dft", "energy_above_hull_meV_per_atom": 25, "magnetic_order": "none"}, "notes_on_the_results": {"notes": ["Miller's ratio is the powder's d over the cube of the mean linear susceptibility. The run bounds its own numerical error at 0.08 pm/V in an entry of d."]}, "run_times": {"this_property": ["r²SCAN DFPT Raman tensors and χ⁽²⁾ with their ground state (8 atoms, 4×4×4 k-mesh, 8×8×8 k-mesh for the density and further k-points of its own for the field's response): 62 s on 16 vCPUs (AMD EPYC)."]}}